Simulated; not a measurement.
{"series": "Responses to fields and strains: AlN with n B on cation sites, in a cell of 48 formula units, as a film at +2% strain", "what_changes": "the number n", "about": "These values are gathered from the members' own records, and the series may have further members that aren't given here. A pair of members is compared in the methods that have both. The methods disagree on it if two put it in opposite orders, each by more than any stated margin, and it's otherwise too close to tell if one is within that margin. Signs are counted likewise. A percentage is null where the mean size is within the margin. Agreement between methods doesn't show that they're right.", "quantities": [{"quantity": "the wurtzite phase's static permittivity along c", "methods_and_checks": ["DFT, for one domain at 0 K, from structures that the learned potential PET-MAD proposed. Each functional has its own relaxations. Against measurements, the static permittivity of stress-free cells in r²SCAN+rVV10 had errors of −35 to +15% (9 values) in AlN and its alloys."], "members": [{"member": "n = 0 (Al48N48)", "r²SCAN+rVV10": 9.54, "r²SCAN": 9.54, "PBEsol": 10.27, "LDA": 9.99}, {"member": "n = 2 (Al46B2N48)", "r²SCAN+rVV10": 9.68, "r²SCAN": 9.69, "PBEsol": 10.4, "LDA": 10.11}, {"member": "n = 4 (Al44B4N48)", "r²SCAN+rVV10": 9.93, "r²SCAN": 9.95, "PBEsol": 10.61, "LDA": 10.31}, {"member": "n = 8 (Al40B8N48)", "r²SCAN+rVV10": 10.24, "r²SCAN": 10.3, "PBEsol": 10.83, "LDA": 10.5}], "agreement": {"margin": 0.05, "all methods": {"on_each_member's_sign": {"agree": 4, "disagree": 0}, "on_each_pair's_order": {"agree": 6, "disagree": 0}}, "r²SCAN against r²SCAN+rVV10": {"on_each_member's_sign": {"agree": 4, "disagree": 0}, "on_each_pair's_order": {"agree": 6, "disagree": 0}, "mean_difference": 0.0225, "mean_absolute_difference_as_percent_of_the_mean_size": 0.2, "mean_absolute_difference_in_changes_between_members_as_percent_of_their_mean_size": 8.1}, "PBEsol against r²SCAN+rVV10": {"on_each_member's_sign": {"agree": 4, "disagree": 0}, "on_each_pair's_order": {"agree": 6, "disagree": 0}, "mean_difference": 0.68, "mean_absolute_difference_as_percent_of_the_mean_size": 6.9, "mean_absolute_difference_in_changes_between_members_as_percent_of_their_mean_size": 19.6}, "LDA against r²SCAN+rVV10": {"on_each_member's_sign": {"agree": 4, "disagree": 0}, "on_each_pair's_order": {"agree": 6, "disagree": 0}, "mean_difference": 0.38, "mean_absolute_difference_as_percent_of_the_mean_size": 3.9, "mean_absolute_difference_in_changes_between_members_as_percent_of_their_mean_size": 26.4}}}, {"quantity": "the wurtzite phase's e33, in C/m²", "methods_and_checks": ["DFT, for one domain at 0 K, from structures that the learned potential PET-MAD proposed. Each functional has its own relaxations. Against measurements, the constants e of stress-free cells in r²SCAN+rVV10 had errors of −13 to +24% (14 values) in AlN and its alloys."], "members": [{"member": "n = 0 (Al48N48)", "r²SCAN+rVV10": 1.9, "r²SCAN": 1.85, "PBEsol": 2.0, "LDA": 2.07}, {"member": "n = 2 (Al46B2N48)", "r²SCAN+rVV10": 1.89, "r²SCAN": 1.84, "PBEsol": 2.0, "LDA": 2.07}, {"member": "n = 4 (Al44B4N48)", "r²SCAN+rVV10": 1.88, "r²SCAN": 1.82, "PBEsol": 2.0, "LDA": 2.07}, {"member": "n = 8 (Al40B8N48)", "r²SCAN+rVV10": 1.83, "r²SCAN": 1.78, "PBEsol": 1.97, "LDA": 2.03}], "agreement": {"margin": 0.015, "all methods": {"on_each_member's_sign": {"agree": 4, "disagree": 0}, "on_each_pair's_order": {"agree": 3, "disagree": 0, "too_close_to_tell": 3}}, "r²SCAN against r²SCAN+rVV10": {"on_each_member's_sign": {"agree": 4, "disagree": 0}, "on_each_pair's_order": {"agree": 4, "disagree": 0, "too_close_to_tell": 2}, "mean_difference": -0.0525, "mean_absolute_difference_as_percent_of_the_mean_size": 2.8, "mean_absolute_difference_in_changes_between_members_as_percent_of_their_mean_size": 13.6}, "PBEsol against r²SCAN+rVV10": {"on_each_member's_sign": {"agree": 4, "disagree": 0}, "on_each_pair's_order": {"agree": 3, "disagree": 0, "too_close_to_tell": 3}, "mean_difference": 0.118, "mean_absolute_difference_as_percent_of_the_mean_size": 6.3, "mean_absolute_difference_in_changes_between_members_as_percent_of_their_mean_size": 59.1}, "LDA against r²SCAN+rVV10": {"on_each_member's_sign": {"agree": 4, "disagree": 0}, "on_each_pair's_order": {"agree": 3, "disagree": 0, "too_close_to_tell": 3}, "mean_difference": 0.185, "mean_absolute_difference_as_percent_of_the_mean_size": 9.9, "mean_absolute_difference_in_changes_between_members_as_percent_of_their_mean_size": 45.5}}}, {"quantity": "the wurtzite phase's d33 with its plane clamped, in pm/V", "methods_and_checks": ["DFT, for one domain at 0 K, from structures that the learned potential PET-MAD proposed. Each functional has its own relaxations. Against measurements, the constants d of stress-free cells in r²SCAN+rVV10 had errors of −22 to +28% (9 values) in AlN and its alloys."], "members": [{"member": "n = 0 (Al48N48)", "r²SCAN+rVV10": 5.85, "r²SCAN": 5.7, "PBEsol": 6.8, "LDA": 6.71}, {"member": "n = 2 (Al46B2N48)", "r²SCAN+rVV10": 5.69, "r²SCAN": 5.51, "PBEsol": 6.59, "LDA": 6.52}, {"member": "n = 4 (Al44B4N48)", "r²SCAN+rVV10": 5.55, "r²SCAN": 5.38, "PBEsol": 6.46, "LDA": 6.4}, {"member": "n = 8 (Al40B8N48)", "r²SCAN+rVV10": 5.15, "r²SCAN": 5.02, "PBEsol": 6.0, "LDA": 5.94}], "agreement": {"margin": 0.05, "all methods": {"on_each_member's_sign": {"agree": 4, "disagree": 0}, "on_each_pair's_order": {"agree": 6, "disagree": 0}}, "r²SCAN against r²SCAN+rVV10": {"on_each_member's_sign": {"agree": 4, "disagree": 0}, "on_each_pair's_order": {"agree": 6, "disagree": 0}, "mean_difference": -0.158, "mean_absolute_difference_as_percent_of_the_mean_size": 2.8, "mean_absolute_difference_in_changes_between_members_as_percent_of_their_mean_size": 7.6}, "PBEsol against r²SCAN+rVV10": {"on_each_member's_sign": {"agree": 4, "disagree": 0}, "on_each_pair's_order": {"agree": 6, "disagree": 0}, "mean_difference": 0.902, "mean_absolute_difference_as_percent_of_the_mean_size": 16.2, "mean_absolute_difference_in_changes_between_members_as_percent_of_their_mean_size": 13.8}, "LDA against r²SCAN+rVV10": {"on_each_member's_sign": {"agree": 4, "disagree": 0}, "on_each_pair's_order": {"agree": 6, "disagree": 0}, "mean_difference": 0.833, "mean_absolute_difference_as_percent_of_the_mean_size": 15.0, "mean_absolute_difference_in_changes_between_members_as_percent_of_their_mean_size": 10.3}}}, {"quantity": "the wurtzite phase's thickness coupling kt², in %", "methods_and_checks": ["DFT, for one domain at 0 K, from structures that the learned potential PET-MAD proposed. Each functional has its own relaxations. Against measurements, the coupling of stress-free cells in r²SCAN+rVV10 had errors of −4 to +94% (7 values) in AlN and its alloys."], "members": [{"member": "n = 0 (Al48N48)", "r²SCAN+rVV10": 11.6, "r²SCAN": 11.1, "PBEsol": 13.0, "LDA": 13.6}, {"member": "n = 2 (Al46B2N48)", "r²SCAN+rVV10": 11.1, "r²SCAN": 10.6, "PBEsol": 12.5, "LDA": 13.1}, {"member": "n = 4 (Al44B4N48)", "r²SCAN+rVV10": 10.6, "r²SCAN": 10.0, "PBEsol": 12.1, "LDA": 12.7}, {"member": "n = 8 (Al40B8N48)", "r²SCAN+rVV10": 9.4, "r²SCAN": 8.9, "PBEsol": 11.0, "LDA": 11.5}], "agreement": {"margin": 0.15, "all methods": {"on_each_member's_sign": {"agree": 4, "disagree": 0}, "on_each_pair's_order": {"agree": 6, "disagree": 0}}, "r²SCAN against r²SCAN+rVV10": {"on_each_member's_sign": {"agree": 4, "disagree": 0}, "on_each_pair's_order": {"agree": 6, "disagree": 0}, "mean_difference": -0.525, "mean_absolute_difference_as_percent_of_the_mean_size": 4.9, "mean_absolute_difference_in_changes_between_members_as_percent_of_their_mean_size": 4.2}, "PBEsol against r²SCAN+rVV10": {"on_each_member's_sign": {"agree": 4, "disagree": 0}, "on_each_pair's_order": {"agree": 6, "disagree": 0}, "mean_difference": 1.48, "mean_absolute_difference_as_percent_of_the_mean_size": 13.8, "mean_absolute_difference_in_changes_between_members_as_percent_of_their_mean_size": 9.9}, "LDA against r²SCAN+rVV10": {"on_each_member's_sign": {"agree": 4, "disagree": 0}, "on_each_pair's_order": {"agree": 6, "disagree": 0}, "mean_difference": 2.05, "mean_absolute_difference_as_percent_of_the_mean_size": 19.2, "mean_absolute_difference_in_changes_between_members_as_percent_of_their_mean_size": 5.6}}}, {"quantity": "the wurtzite phase's C33, in GPa", "methods_and_checks": ["DFT, for one domain at 0 K, from structures that the learned potential PET-MAD proposed. Each functional has its own relaxations. Against measurements, the stiffness of stress-free cells in r²SCAN+rVV10 had errors of −16 to +14% (19 values) in AlN and its alloys."], "members": [{"member": "n = 0 (Al48N48)", "r²SCAN+rVV10": 324.0, "r²SCAN": 325.0, "PBEsol": 295.0, "LDA": 308.0}, {"member": "n = 2 (Al46B2N48)", "r²SCAN+rVV10": 333.0, "r²SCAN": 333.0, "PBEsol": 304.0, "LDA": 317.0}, {"member": "n = 4 (Al44B4N48)", "r²SCAN+rVV10": 338.0, "r²SCAN": 339.0, "PBEsol": 310.0, "LDA": 323.0}, {"member": "n = 8 (Al40B8N48)", "r²SCAN+rVV10": 355.0, "r²SCAN": 355.0, "PBEsol": 328.0, "LDA": 342.0}], "agreement": {"margin": 1.5, "all methods": {"on_each_member's_sign": {"agree": 4, "disagree": 0}, "on_each_pair's_order": {"agree": 6, "disagree": 0}}, "r²SCAN against r²SCAN+rVV10": {"on_each_member's_sign": {"agree": 4, "disagree": 0}, "on_each_pair's_order": {"agree": 6, "disagree": 0}, "mean_difference": 0.5, "mean_absolute_difference_as_percent_of_the_mean_size": 0.1, "mean_absolute_difference_in_changes_between_members_as_percent_of_their_mean_size": 4.1}, "PBEsol against r²SCAN+rVV10": {"on_each_member's_sign": {"agree": 4, "disagree": 0}, "on_each_pair's_order": {"agree": 6, "disagree": 0}, "mean_difference": -28.2, "mean_absolute_difference_as_percent_of_the_mean_size": 8.4, "mean_absolute_difference_in_changes_between_members_as_percent_of_their_mean_size": 7.1}, "LDA against r²SCAN+rVV10": {"on_each_member's_sign": {"agree": 4, "disagree": 0}, "on_each_pair's_order": {"agree": 6, "disagree": 0}, "mean_difference": -15.0, "mean_absolute_difference_as_percent_of_the_mean_size": 4.4, "mean_absolute_difference_in_changes_between_members_as_percent_of_their_mean_size": 10.2}}}]}